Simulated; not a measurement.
{"formula": "Be5Te3Se2", "space_group": "I-4m2", "property": "point defect", "of": {"defect": "Te on Se's site"}, "method": {"name": "HSE06 supercell at one k-point, with the atoms held where r²SCAN left them after a search in PBEsol, and corrected for its size", "program": "VASP 6.6.1, with our DFT code for the band gap and the permittivities, and pydefect 0.10.1 for the correction"}, "notes": ["Charges from +2 to −2 were calculated, in a supercell of 90 atoms whose images lie 11.6 Å apart. There, at one mean-value k-point, away from Γ, VASP relaxed 14 defect structures with PBEsol, and then, with r²SCAN, the best at each charge that the defect held. A relaxation stops, often at its first step in the second functional, once it is predicted to gain under 4 meV more in the first or 8 meV in the second, and that gain is counted. One that runs out of steps may have up to 50 meV left. The size correction (after Kumagai and Oba) uses a static permittivity of 8.0 to 8.2 by axis.", "An electron that might trap itself beside it wasn't sought. Only the nearest neighbours are listed, so longer bonds may be left out.", "The remaining notes are on the crystal's structure and ground state.", "The gap in r²SCAN is typically 20 to 30% too narrow, by our tests.", "With spin–orbit coupling a gap in r²SCAN is usually too narrow, so it needn't be nearer the real one than the gap without."], "caution": "Some of these results are doubtful; see the notes after them.", "structure": {"cell": {"a": 3.871, "c": 27.197}, "sites": [["Be", "2a", 0, 0, 0], ["Be", "4e", 0, 0, 0.1968], ["Be", "4e", 0, 0, 0.4098], ["Te", "2c", 0, 0.5, 0.25], ["Te", "4f", 0, 0.5, 0.6437], ["Se", "4f", 0, 0.5, 0.0451]], "relaxed_in": "r²SCAN", "starting_structure": "a calculated one, made by putting other elements into a structure from the Materials Project or the Crystallography Open Database and relaxing it with the learned potential PET-OMat"}, "values": {"host_band_gap_eV": 2.66, "stable_charges": [0], "transition_levels": []}, "ground_state": {"method": "r²SCAN", "program": "our DFT code", "energy_above_hull_meV_per_atom": 34, "magnetic_order": "none"}, "notes_on_the_results": {"notes": ["VASP then ran HSE06 on one of the defect's structures and on the perfect cell, with the atoms held. Those are the states that were stable in r²SCAN or might become so, and the hybrid hasn't tested any other charge. The valence-band top is the perfect cell's highest level, moved by r²SCAN's step from its k-point to the true top, and the gap of 2.7 eV is HSE06's by our DFT code. These values leave out spin–orbit coupling, which narrows the ground state's gap by 0.27 eV.", "The defect is neutral at every Fermi level, with no level found in the gap. No positive state was found to be stable in the gap. No negative state was found to be stable in the gap.", "Counting from the valence-band top, the study from r²SCAN's energies, in the same gap, has no level in the gap.", "At a charge of 0, it has 4 Be at 2.43 Å, where Se had 4 Be at 2.29 Å.", "HSE06 often makes so wide a gap too narrow, by a few tenths of an eV or, in the widest, by over 2 eV, so levels may lie further from one edge or both than is given, and one just inside the true gap may be missed."], "on_the_method": {"known_error": "This sort of defect wasn't checked systematically, but donors' levels deeper than 0.1 eV were 0.3 eV from measured ones on average, and anion vacancies' 0.5 eV."}}, "run_times": {"this_property": ["Our DFT code, r²SCAN single point (10 atoms, 49 k-points): 9 s on 4 vCPUs (AMD EPYC).", "Our DFT code, HSE06 single point with band energies (10 atoms, 49 k-points, bands at 3 k-points): 67 s on 16 vCPUs (AMD EPYC).", "Our DFT code, r²SCAN single point with band energies (10 atoms, 144 k-points, bands at 4 k-points): 11 s on 4 vCPUs (AMD EPYC).", "Our DFT code, r²SCAN DFPT Γ-point phonons, permittivity and Born charges with their ground state (10 atoms, 81 k-points, further k-points of its own for the field's response): 34 s on 16 vCPUs (AMD EPYC).", "pydefect, finite-size charge corrections, 11 runs: 2 to 3 s each on 4 vCPUs, summing to 25 s.", "Its runs, timed or not, include those on the perfect crystal, and the semilocal search for the defect's structures."]}}